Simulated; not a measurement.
{"formula": "K3AgSe2", "space_group": "R-3c", "property": "spin–orbit splittings at the band edges", "method": {"name": "r²SCAN with spin–orbit coupling", "program": "dft", "known_error": "In our tests on 11 semiconductors with no atom heavier than tellurium, r²SCAN's split-off energies were typically 5% under the measured ones (in Carrier and Wei, arXiv:cond-mat/0403409), while its gaps are usually too narrow, and its spin splittings have had only one test against measurement (Sakano et al., arXiv:1205.3005)."}, "notes": ["The bands, and so the gap, were made self-consistent with spin–orbit coupling, with no atom moved.", "The crystal has an inversion, which with time reversal keeps every level twofold, so no band's spins are split.", "Coordinates of k are in the reciprocal axes of the conventional cell.", "The remaining notes are on the crystal's structure and ground state.", "r²SCAN+rVV10 puts Cu's and Ag's filled d levels too high, so such a compound's gap is typically 0.6 to 1.1 eV too narrow, and can close."], "structure": {"cell": {"a": 8.773, "c": 18.545}, "sites": [["K", "18e", 0.2819, 0, 0.25], ["Ag", "6b", 0, 0, 0], ["Se", "12c", 0, 0, 0.1321]], "relaxed_in": "r²SCAN+rVV10", "starting_structure": "a calculated one, made by putting other elements into a structure from the Materials Project or the Crystallography Open Database and relaxing it with the learned potential PET-OMat"}, "values": {"r²SCAN_gap_without_the_coupling_eV": 2.47, "r²SCAN_gap_with_the_coupling_eV": 2.41, "valence_top_at": "near k = (0, 0, 1.25)", "conduction_bottom_at": "Γ", "valence_spin_splitting_meV": 0, "valence_spin_splitting_coefficient_α_eV_Å": 0, "conduction_spin_splitting_meV": 0, "conduction_spin_splitting_coefficient_α_eV_Å": 0}, "ground_state": {"method": "r²SCAN+rVV10", "program": "dft", "energy_above_hull_meV_per_atom": 7, "magnetic_order": "none"}, "notes_on_the_results": {"notes": ["Without the coupling, the valence edge at the zone-boundary point k = (0, 0.5, 1) has three levels within 145 meV. With it, the second pair of levels there lies 105 meV lower than the first, and the third 256 meV lower. The closest fit to one threefold level has a split-off energy of 176 meV. That doesn't count as a value, since without the coupling another level lies only 151 meV beyond them, and may be among those pairs.", "Without the coupling, the conduction edge isn't a threefold level that lies clear of the other bands, so it gets no split-off energy."]}, "run_times": {"this_property": ["r²SCAN single point, 2 runs (12 atoms): 5 s (3×3×3 k-mesh) and 7 s (98 k-points) on 4 vCPUs (AMD EPYC).", "r²SCAN single point with band energies, 2 runs (12 atoms, 3×3×3 k-mesh): 9 s (bands at 19 k-points) and 15 s (bands at 43 k-points) on 4 vCPUs (AMD EPYC).", "r²SCAN+SOC single point with band energies (12 atoms, 3×3×3 k-mesh, with a search for the band edges over many further k-points): 9 s on 16 vCPUs (AMD EPYC).", "Together these used 4.8 vCPU-minutes."]}}